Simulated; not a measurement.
{"material": "amorphous In₅₄Al₂₅W₁₂Zn₉ oxide", "family": "amorphous oxide semiconductors", "design": {"base": "In", "second": "W", "second_percent": 12, "third": "Zn", "third_percent": 9, "fourth": "Al", "fourth_percent": 25}, "nominal_atomic_percent": {"Al": 9.49, "In": 20.49, "O": 62.05, "W": 4.55, "Zn": 3.42}, "method": "One cell of this glass, which learned potentials quenched from the melt and DFT then relaxed. One cell's values scatter about the glass's. Springs kept the hot anions from pairing. So fast a quench leaves more disorder than a real glass has, and the composition may really crystallise or unmix. VASP then calculated the cells in r²SCAN+rVV10 at one k-point, without spin. A learned potential proposes how the ions follow a strain or a field, and directions in which it slides are pinned. That can leave one cell's modulus a fifth too high. The moduli are Voigt's averages, an upper bound. Neighbours are counted within 1.32 times the cation's usual distance to its three nearest anions, and their means are over the cations. The mean bond length averages each kind of bond's median. The formation energy is from the elements' crystals and molecules, with no correction. The electrons' responses are plain r²SCAN's. The spectrum is of independent electrons on a finer mesh, with the empty bands raised by HSE06's shift. Tauc's line is fitted where α is 30,000 to 200,000 per cm, and no gap is given where it ends well below the cells' lowest transitions. The index is at 633 nm, from ε∞ in a finite field, with that spectrum's dispersion.", "check_against_measurements": {"summary": "Against measurements on dense films and bulk glasses of oxides and oxynitrides, this method's mean error, and its root-mean-square error in a change, were: density 1% low and 5% (45 cases); Young's modulus 18% low and 21% (29 cases); index 1% high and 3% (34 cases); dielectric constant κ 3% low and 37% (76 cases); Tauc gap 13% low and 23% (31 cases, and 1 with no value). Over amorphous materials of all sorts, they were 1% high and 2% for 50 bond lengths, and 1% high and 13% for 53 coordination numbers. No formation energy or thermal conductivity was compared.", "properties": {"density": {"bar": "met", "least_change_taken_as_resolved": "12%"}, "Young's modulus": {"bar": "missed, with an error in a change of 21% (23% among films), against a bar of 11% and 64% for predicting no change", "least_change_taken_as_resolved": "26%"}, "refractive index": {"bar": "missed, with an error in a change of 4.1% among films, against a bar of 3.5% and 19% for predicting no change", "least_change_taken_as_resolved": "7%"}, "dielectric constant κ": {"bar": "missed, with an error in a change of 37% (45% among films), against a bar of 15% and 90% for predicting no change", "least_change_taken_as_resolved": "57%"}, "mean bond length": {"bar": "missed, with an error in a change of 2.7% among films, against a bar of 2% and 22% for predicting no change", "least_change_taken_as_resolved": "4%"}, "mean coordination number": {"bar": "missed, with an error in a change of 13% (15% among films), against a bar of 10% and 69% for predicting no change", "least_change_taken_as_resolved": "17%"}}}, "atoms_in_the_cell": {"Al": 10, "In": 20, "O": 61, "W": 4, "Zn": 4}, "density_g_per_cm3": 5.969, "youngs_modulus_gpa": 108.902, "mean_coordination": 5.184, "mean_bond_length_angstrom": 2.024, "formation_energy_ev_per_atom": -2.222, "bulk_modulus_gpa": 103.381, "shear_modulus_gpa": 41.113, "failures": [], "structure_from_the_learned_potential": {"cubic_cell_side_angstrom": 10.853, "positions_angstrom": {"Al": [[10.841, 6.74, 0.805], [3.769, 3.56, 0.14], [8.034, 5.285, 5.432], [3.221, 9.262, 2.044], [6.353, 8.174, 5.749], [9.937, 8.75, 9.736], [0.407, 8.703, 6.957], [2.271, 6.21, 7.266], [5.804, 10.171, 8.324], [4.976, 9.504, 0.023]], "In": [[1.168, 4.274, 9.451], [3.662, 0.545, 5.925], [7.983, 2.624, 3.55], [0.939, 0.968, 8.65], [9.328, 2.882, 6.767], [6.225, 1.506, 0.8], [0.781, 10.718, 3.963], [3.182, 8.164, 5.096], [8.463, 0.874, 9.251], [4.357, 2.505, 3.258], [9.543, 3.456, 0.286], [4.982, 5.056, 5.625], [2.838, 5.79, 2.523], [10.37, 5.031, 3.475], [6.347, 2.032, 6.254], [2.344, 8.643, 9.593], [9.2, 8.336, 3.76], [9.54, 6.087, 8.592], [8.796, 10.47, 6.302], [6.243, 10.175, 3.452]], "O": [[5.107, 8.936, 4.746], [0.859, 6.038, 2.159], [4.842, 10.08, 1.839], [6.186, 8.162, 0.103], [2.994, 7.82, 3.069], [3.418, 8.603, 0.466], [1.911, 3.255, 0.696], [10.712, 2.652, 9.561], [0.698, 5.777, 8.131], [5.991, 8.598, 7.386], [1.927, 10.44, 2.133], [8.206, 4.579, 9.76], [3.963, 6.71, 6.341], [7.581, 2.585, 8.048], [10.55, 5.326, 10.619], [7.408, 8.563, 2.388], [0.443, 3.493, 6.941], [5.124, 0.691, 7.34], [1.37, 4.376, 4.295], [1.502, 7.519, 6.275], [5.341, 1.033, 4.501], [3.124, 3.78, 9.402], [4.039, 5.067, 1.003], [9.23, 3.912, 4.904], [3.445, 2.607, 5.253], [4.324, 4.773, 3.625], [9.25, 3.778, 2.268], [4.161, 2.058, 1.039], [6.032, 5.847, 8.73], [6.73, 3.872, 5.046], [2.342, 1.689, 7.268], [9.502, 10.282, 10.411], [7.094, 5.866, 1.38], [8.21, 1.458, 5.419], [0.488, 8.035, 10.573], [9.451, 7.3, 1.74], [7.527, 10.525, 7.921], [5.667, 3.463, 10.163], [0.695, 1.716, 4.993], [4.367, 9.398, 9.141], [8.199, 1.882, 0.143], [2.022, 0.638, 10.481], [6.66, 6.461, 5.48], [3.012, 6.879, 8.748], [6.088, 10.825, 10.204], [2.385, 1.892, 2.945], [7.537, 0.69, 2.45], [9.922, 0.95, 7.622], [9.985, 10.043, 2.951], [2.717, 4.54, 6.651], [7.671, 9.198, 5.032], [10.484, 9.487, 5.566], [9.22, 6.432, 4.539], [6.244, 3.043, 2.365], [1.18, 9.732, 8.215], [9.915, 8.172, 8.032], [8.673, 7.498, 10.179], [5.416, 3.705, 7.319], [8.402, 4.998, 7.201], [2.406, 10.088, 5.101], [10.838, 1.473, 1.487]], "W": [[7.624, 7.473, 0.93], [6.664, 4.213, 8.866], [1.633, 3.151, 5.611], [1.745, 1.487, 1.253]], "Zn": [[4.809, 7.381, 8.284], [5.662, 4.849, 2.051], [3.644, 3.064, 7.773], [9.232, 0.142, 1.419]]}}, "structure_relaxed_by_dft": {"cubic_cell_side_angstrom": 10.809, "positions_angstrom": {"Al": [[10.802, 6.696, 0.787], [3.757, 3.533, 0.12], [7.958, 5.284, 5.425], [3.208, 9.198, 2.038], [6.288, 8.156, 5.767], [9.904, 8.719, 9.659], [0.379, 8.664, 6.895], [2.27, 6.209, 7.242], [5.739, 10.199, 8.316], [4.943, 9.473, 0.024]], "In": [[1.183, 4.202, 9.258], [3.677, 0.498, 5.807], [7.95, 2.627, 3.527], [0.929, 0.929, 8.6], [9.338, 2.856, 6.714], [6.216, 1.521, 0.792], [0.745, 10.748, 3.921], [3.137, 8.122, 5.062], [8.427, 0.898, 9.183], [4.364, 2.522, 3.257], [9.56, 3.438, 0.305], [4.899, 4.996, 5.666], [2.795, 5.713, 2.528], [10.349, 5.01, 3.516], [6.372, 2.02, 6.252], [2.323, 8.613, 9.568], [9.161, 8.312, 3.729], [9.483, 6.064, 8.558], [8.752, 10.417, 6.244], [6.231, 10.125, 3.439]], "O": [[5.032, 9.005, 4.823], [0.835, 6.041, 2.181], [4.819, 10.036, 1.834], [6.159, 8.144, 0.072], [3.015, 7.75, 3.051], [3.415, 8.531, 0.467], [1.921, 3.233, 0.69], [10.677, 2.588, 9.53], [0.678, 5.797, 8.068], [5.991, 8.612, 7.416], [1.916, 10.374, 2.111], [8.2, 4.559, 9.757], [3.949, 6.717, 6.342], [7.601, 2.615, 8.016], [10.578, 5.276, 10.554], [7.353, 8.515, 2.379], [0.478, 3.47, 7.012], [4.977, 0.832, 7.403], [1.407, 4.367, 4.3], [1.477, 7.483, 6.228], [5.361, 1.028, 4.504], [3.132, 3.615, 9.307], [4.006, 5.037, 0.988], [9.188, 3.927, 4.92], [3.489, 2.61, 5.26], [4.311, 4.766, 3.626], [9.233, 3.77, 2.28], [4.146, 2.027, 1.019], [6.018, 5.866, 8.729], [6.685, 3.857, 5.035], [2.312, 1.625, 7.186], [9.451, 10.249, 10.32], [7.074, 5.824, 1.344], [8.207, 1.45, 5.346], [0.476, 8.003, 10.515], [9.409, 7.291, 1.711], [7.382, 10.683, 7.757], [5.668, 3.433, 10.128], [0.686, 1.779, 4.974], [4.292, 9.43, 9.106], [8.201, 1.859, 0.16], [2.04, 0.603, 10.42], [6.575, 6.448, 5.467], [2.995, 6.836, 8.747], [6.069, 10.793, 10.138], [2.423, 1.837, 2.947], [7.486, 0.695, 2.431], [9.886, 0.91, 7.559], [9.918, 10.032, 2.914], [2.714, 4.549, 6.64], [7.608, 9.147, 5.006], [10.428, 9.44, 5.494], [9.144, 6.416, 4.517], [6.225, 3.057, 2.348], [1.136, 9.661, 8.182], [9.817, 8.163, 7.949], [8.644, 7.465, 10.115], [5.403, 3.685, 7.338], [8.306, 5.006, 7.197], [2.335, 10.04, 5.065], [0.011, 1.47, 1.496]], "W": [[7.594, 7.444, 0.905], [6.659, 4.229, 8.832], [1.698, 3.162, 5.664], [1.776, 1.463, 1.238]], "Zn": [[4.788, 7.362, 8.267], [5.629, 4.873, 2.059], [3.863, 2.563, 7.948], [9.18, 0.179, 1.376]]}}, "run_times": ["melt and quench on the learned potential PET-MAD-S 1.6, 6 runs (99 to 101 atoms): 1,823 to 4,104 s each on 16 vCPUs (AMD EPYC, Intel Xeon).", "r²SCAN+rVV10 relaxation in VASP, 6 runs (99 to 101 atoms): 1,959 to 9,272 s each on 16 vCPUs (AMD EPYC, Intel Xeon).", "r²SCAN response to a field in VASP, 4 runs (99 to 101 atoms): 1,289 to 2,983 s each on 16 vCPUs (AMD EPYC, Intel Xeon).", "r²SCAN+rVV10 force constants in VASP, 4 runs (99 to 101 atoms): 935 to 2,340 s each on 16 vCPUs (AMD EPYC).", "r²SCAN+rVV10 elastic constants in VASP, 6 runs (99 to 101 atoms): 1,881 to 3,486 s each on 16 vCPUs (AMD EPYC, Intel Xeon).", "HSE06 levels in VASP, 4 runs (99 to 101 atoms): 175 to 312 s each on 16 vCPUs (AMD EPYC, Intel Xeon).", "r²SCAN optical spectrum in VASP, 4 runs (99 to 101 atoms): 984 to 1,539 s each on 16 vCPUs (AMD EPYC, Intel Xeon)."]}